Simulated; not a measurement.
{"formula": "BaScGe", "space_group": "P4/nmm", "property": "electric field gradients and quadrupole couplings", "method": {"name": "r²SCAN+rVV10", "program": "dft", "known_error": "In our tests on 74 crystals, none a known magnet or with a U, 83 quadrupole couplings lay typically 10% from the measured ones, but small ones can be far off, and in four salts with nearly degenerate d orbitals Fe's Mössbauer splittings were mostly 1.6 to 3 times too large."}, "notes": ["The gradients are for atoms at rest. Vzz is the tensor's principal value of largest size. A coupling is the size of eQVzz/h, for the isotope's tabulated quadrupole moment Q (Stone, IAEA, INDC(NDS)-0833, 2021).", "The gradients are those of the magnetic state, whose order, uneven filling of the orbitals or slight distortion can give a site a gradient or an asymmetry that the structure's symmetry forbids. Where it makes a site's atoms differ, the largest is given. An NQR line leaves out the hyperfine field of that order, which would split it.", "The remaining notes are on the crystal's structure and ground state.", "r²SCAN+rVV10 can give a metal moments that are too large, or that the real one lacks, and can choose the wrong order."], "caution": "Some of these results are doubtful; see the notes after them.", "values": {"sites": {"Ba": {"Vzz_1e21_V_per_m2": 2.08, "asymmetry": 0.0, "isotope": "137Ba", "quadrupole_coupling_size_MHz": 11.9, "highest_NQR_line_MHz": 5.93}, "Sc": {"Vzz_1e21_V_per_m2": 4.09, "asymmetry": 0.0, "Vzz_axis": "along c", "isotope": "45Sc", "quadrupole_coupling_size_MHz": 21.8, "highest_NQR_line_MHz": 4.66}, "Ge": {"Vzz_1e21_V_per_m2": 4.65, "asymmetry": 0.0, "isotope": "73Ge", "quadrupole_coupling_size_MHz": 22.0, "highest_NQR_line_MHz": 3.67}}}, "structure": {"origin_choice": 2, "cell": {"a": 4.812, "c": 7.569}, "sites": [["Ba", "2c", 0.25, 0.25, 0.3589], ["Sc", "2a", 0.75, 0.25, 0], ["Ge", "2c", 0.25, 0.25, 0.8145]], "relaxed_in": "r²SCAN+rVV10", "starting_structure": "a calculated one from the Alexandria database"}, "ground_state": {"method": "r²SCAN+rVV10", "program": "dft", "energy_above_hull_meV_per_atom": 42, "magnetic_order": "ferromagnetic"}, "notes_on_the_results": {"notes": ["At Ba and Ge, a coarser mesh of k-points may change the gradient by up to a quarter, or by 0.04 × 10²¹ V/m² where it is small.", "The remaining notes are on the crystal's structure and ground state.", "The crystal's relaxation moved far from the starting structure.", "The crystal's strongest bonds, judged by their lengths, formed layers before its relaxation, and now form a three-dimensional network."]}, "run_times": {"this_property": ["r²SCAN+rVV10 single point with electric field gradients, 2 runs (24 atoms, spin-polarised): 57 s (128 k-points) and 6.1 min (507 k-points) on 16 vCPUs."]}}